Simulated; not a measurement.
{"property": "capture of carriers at a defect's level", "host": "quartz-type GeO₂", "formula": "GeO2", "space_group": "P3_121", "defect": "a vacancy of O", "symbol": "v_O", "level": "(+1/0)", "method": "Every value is calculated by DFT, and not measured, in our plane-wave PAW DFT code. Each is under its method's name: the screened hybrid HSE06; DD-r²SCAN, which is r²SCAN with a share of 1/ε∞ = 0.339 of unscreened exact exchange; the middle-range hybrid HISS; or plain r²SCAN, whose gap is too narrow. The cell has 126 sites, on r²SCAN's lattice, with one mean-value k-point and smooth cutoffs centred on 510 eV (HSE06 and HISS) and 540 eV (DD-r²SCAN and r²SCAN). Each charge's start came from a search of many sites, shapes and spins in r²SCAN and HSE06, on an earlier build. HSE06 relaxed those starts. To find two states that a downhill path joins, one charge's structure is then given the other charge and relaxed. Each method relaxed both states at those spins, and followed each along the line through the minima, with closed shells kept unpolarised. Lower electronic states were searched for at both minima's structures, and not at the other points. The points take a looser SCF tolerance than the default, which moved a test's energy by under 0.2 meV. Where the carrier leaves its orbital on the defect, the difference of the two curves is extended as a straight line. Levels have Kumagai and Oba's correction (Phys. Rev. B 89, 195205), and count from that method's own band edges. The ions beyond the cell are added, as a second vibration that a point charge displaces, to the relaxation energies, Huang–Rhys factors, light, barriers and cross-sections. Cross-sections follow Alkauskas, Yan and Van de Walle (Phys. Rev. B 90, 075202), on each method's anharmonic curves. All take HSE06's electron–phonon coupling with the bands within 26 meV of the edge, uncorrected for the cell's charge, and a point charge's Sommerfeld factor at HSE06's harmonic mean mass. That analysis is by our own code. There is no spin–orbit coupling, dispersion term, vibrational entropy or narrowing of the gap by vibrations.", "lab_check": {"result": "This kind missed most of the marks that were set before it was compared with measurements. Only its levels passed. The figures are HSE06's, mostly for Si, Ge and GaN, and no gate oxide or silicon nitride was checked.", "levels": "Passed in HSE06 and DD-r²SCAN, and missed in the other two. 55 of 57 were found, and missed by 0.13 eV on average (10% of the gap), and by up to 0.67. DD-r²SCAN's missed by 0.13, HISS's by 0.18 and r²SCAN's by 0.28. Differences within a host missed by 0.14 eV, which is 90% of their mean size, though those over 0.2 eV had the right sign in 93% of pairs. The only three in oxides (Ga₂O₃ and ZnO) were all about 0.4 eV too shallow (34 to 71% of their depth). HSE06's gaps of GaN and AlN are 8% too narrow, and the other hybrids' 5 to 16% too wide. Oxides' gaps may be further off.", "relaxation_energies": "Missed. 20 were too large by 0.17 eV on average (53% of the measured mean), as an offset and not a factor, and the other hybrids' were larger still. In GaN about 0.07 eV of that comes from how the measured ones are defined. Changes within a host were good to 28%, and those over 0.1 eV had the right sign in 96% of pairs. Ten phonon energies were 37% too low, largely as they leave out the ions beyond the cell.", "light": "Missed. All 16 energies were too low, by 0.45 eV on average (17%; DD-r²SCAN's missed by 12% and HISS's by 11%) and by up to 1.3 in ZnO, though changes over 0.2 eV within a host all had the right sign. Ten widths in GaN were within 11% on average, but their order was unreliable.", "cross_sections": "Missed badly. 30 of 44 got a value. The 16 that release under three times their relaxation energy were off by a median factor of 10, and by up to 10⁵. The other 14 were off by a median factor of about 6,000, and by up to 10¹⁰ or more, nearly all too low, as were all 7 at attractive centres.", "barriers": "Missed. The cross-sections' own had a value for only 11, which missed by 0.02 eV on average, or as much as their size. Of the 16 classical barriers on the curves, 8 were under 0.1 eV, and the rest were 0.12 to 2.3 eV. So a high barrier or a small cross-section here doesn't show that the real capture is slow."}, "known_error": "A random sample, of 69 levels of 25 defects, was repeated in HSE06 in a cell about twice as large, at one k-point. In gaps over 2 eV the levels moved by 0.3% of the gap on average, the relaxation energies by 1.5% of their mean and the barriers by 5% of theirs. In narrower gaps those were 1.3%, 7% and 27%, the last mostly in a few cases. Cross-sections typically moved under twofold, but at worst by over 10⁵ (in Ge). By the later, fuller set of those repeats, about one in nine distances between the minima, and one in seven Huang–Rhys factors, moved by 10% or more. Searching 26 crossings in all coordinates changed their barriers by about 20% of their mean, and lowered 5 by over 0.1 eV. In a small cell, VASP's HSE06 repeated 172 sums of the two relaxation energies to 0.3% of their mean in the wider gaps, and to 0.5% in the narrower. In one more it ended in another electronic state, and was 55% higher. A barrier that rests on an extended curve is rough. Searching 61 defects again, with three times the random moves, found a lower state at 7 of their 183 stable charges (4%).", "definitions": "Q is the mass-weighted distance along the straight line from the higher charge's minimum (x = 0) to the lower's (x = 1). A charge's relaxation energy is its energy at the other's structure above its own minimum. Its phonon energy is from the cell's curvature along Q about that minimum, and its Huang–Rhys factor counts the phonons in its relaxation. A barrier on the curves is the least classical energy at which the two states meet, with the carrier at its band's edge. Tunnelling or a crossing off the line can make a real activation energy far lower, and a repulsive centre's field adds to it. Marcus's is (released − λ)²/4λ, for the mean relaxation energy λ, where the two are within twofold. A capture is inverted if it releases more than the final charge's relaxation energy. Light's energies are vertical ones, between the level and that band's edge. They're given where they lie in the gap and both charges keep the carrier on the defect, and don't show that it glows. A width is at half height, for a Gaussian. It takes one vibration along the line for all those in the cell, and so is narrower than they would give wherever soft and stiff ones both take part. A cross-section is for direct capture by many phonons alone, into one final structure, and is the coefficient over √(3kT/m), with the density-of-states mass. It leaves out capture through excited or hydrogen-like states, other vibrations, Auger capture and light, so a real one can be far larger. The carrier is taken to be in its band, though many oxides trap holes by themselves. A host's atom between the sites, with an empty site beside it, has sometimes just swung aside by about 1 Å, with its bonds whole. A small v is a vacancy.", "notes_with_values_in_HSE06_unless_they_name_another_method": ["Some of these results are doubtful; see the notes after them."], "band_gap_eV": {"HSE06": 5.58, "DD-r²SCAN": 7.82, "HISS": 6.91, "r²SCAN": 4.22}, "level_above_valence_band_eV": {"HSE06": 1.21, "DD-r²SCAN": 2.34, "HISS": 1.75, "r²SCAN": 0.44}, "distance_between_the_minima_u½Å": {"HSE06": 4.39, "DD-r²SCAN": 4.69, "HISS": 4.56, "r²SCAN": 4.21}, "longest_move_of_an_atom_Å": {"HSE06": 0.32, "DD-r²SCAN": 0.35, "HISS": 0.34, "r²SCAN": 0.3}, "part_of_each_relaxation_energy_from_ions_beyond_the_cell_eV": 0.29, "states": [{"charge": 1, "net_spin_μB": 1, "structure_in_HSE06": "A 2-fold site of O is empty.", "relaxation_is_a_rough_one_from_an_extended_curve_in": "r²SCAN", "relaxation_energy_eV": {"HSE06": 1.16, "DD-r²SCAN": 1.43, "HISS": 1.41, "r²SCAN": 0.89}, "phonon_energy_meV": {"HSE06": 19, "DD-r²SCAN": 19, "HISS": 20, "r²SCAN": 17}, "Huang_Rhys_factor": {"HSE06": 50.0, "DD-r²SCAN": 62.0, "HISS": 60.0, "r²SCAN": 38.0}}, {"charge": 0, "net_spin_μB": 0, "structure_in_HSE06": "A 2-fold site of O is empty. Of the host's other atoms, these have drawn together: Ge–Ge from 3.16 to 2.51 Å.", "relaxation_energy_eV": {"HSE06": 1.84, "DD-r²SCAN": 2.11, "HISS": 2.1, "r²SCAN": 1.61}, "phonon_energy_meV": {"HSE06": 32, "DD-r²SCAN": 32, "HISS": 33, "r²SCAN": 30}, "Huang_Rhys_factor": {"HSE06": 52.0, "DD-r²SCAN": 59.0, "HISS": 58.0, "r²SCAN": 47.0}}], "electron_capture": {"reaction": "v_O(+1) + e⁻ → v_O(0)", "centre": "attractive", "energy_released_eV": {"HSE06": 4.37, "DD-r²SCAN": 5.48, "HISS": 5.16, "r²SCAN": 3.77}, "barrier_rests_on_an_extended_curve_in": "HSE06", "Marcus's_barrier_eV": {"HSE06": 1.37, "DD-r²SCAN": 1.95, "HISS": 1.65, "r²SCAN": 1.28}, "emitted_light_eV": {"HSE06": 2.53, "DD-r²SCAN": 3.37, "HISS": 3.06, "r²SCAN": 2.16}, "its_width_at_0_K_eV": {"HSE06": 0.59, "DD-r²SCAN": 0.62, "HISS": 0.63, "r²SCAN": 0.57}, "absorbed_light_that_frees_the_carrier_eV": {"HSE06": 5.53, "DD-r²SCAN": 6.91, "HISS": 6.57}, "doubts_on_the_cross_section": "An attractive centre often captures much faster through its hydrogen-like states.", "direct_multiphonon_cross_section_at_300_K_cm²": {"HSE06": 9.3e-22, "DD-r²SCAN": "under 1e-24", "HISS": "under 1e-24", "r²SCAN": 1.1e-19}, "in_HSE06": {"coupling_eV_per_u½Å": 0.066, "coupling_taken_at": "v_O(0)", "Sommerfeld_factor_at_300_K": 18.0, "coefficient_at_300_K_cm³_per_s": 1.7e-14, "cross_section_cm²": {"150 K": 2.6e-24, "450 K": 6.5e-20}, "its_activation_energy_near_300_K_eV": 0.26}}, "hole_capture": {"reaction": "v_O(0) + h⁺ → v_O(+1)", "centre": "neutral", "energy_released_eV": {"HSE06": 1.21, "DD-r²SCAN": 2.34, "HISS": 1.75, "r²SCAN": 0.44}, "barrier_rests_on_an_extended_curve_in": "r²SCAN", "barrier_on_the_curves_eV": {"HSE06": 0.0, "HISS": 0.04, "r²SCAN": 0.08}, "Marcus's_barrier_eV": {"HSE06": 0.01, "DD-r²SCAN": 0.05, "HISS": 0.0, "r²SCAN": 0.13}, "emitted_light_eV": {"HSE06": 0.05, "DD-r²SCAN": 0.92, "HISS": 0.34}, "its_width_at_0_K_eV": {"DD-r²SCAN": 0.49}, "absorbed_light_that_frees_the_carrier_eV": {"HSE06": 3.05, "DD-r²SCAN": 4.45, "HISS": 3.85, "r²SCAN": 2.05}, "direct_multiphonon_cross_section_at_300_K_cm²": {"HSE06": 3.1e-15, "DD-r²SCAN": 7e-18, "HISS": 1.2e-15, "r²SCAN": 2.3e-16}, "its_range_among_the_hybrids_in_decades": 2.6, "in_HSE06": {"coupling_eV_per_u½Å": 0.0045, "coupling_taken_at": "v_O(+1)", "Sommerfeld_factor_at_300_K": 1.0, "coefficient_at_300_K_cm³_per_s": 1.1e-08, "cross_section_cm²": {"150 K": 4.7e-15, "450 K": 2.3e-15}, "its_activation_energy_near_300_K_eV": -0.02}}, "agreement_between_methods": {"the_level_lies": {"in the gap's lower half": "HSE06, DD-r²SCAN, HISS and r²SCAN"}, "the_lower_barrier_on_the_curves_is": {"the hole's": "HSE06, DD-r²SCAN, HISS and r²SCAN"}, "the_electron's_capture_is": {"inverted": "HSE06, DD-r²SCAN, HISS and r²SCAN"}, "the_hole's_capture_is": {"inverted": "HSE06, DD-r²SCAN and HISS", "not inverted": "r²SCAN"}, "range_of_λ_among_the_hybrids_as_percent_of_its_mean": 16}, "atoms_in_HSE06": {"orbital_that_takes_the_carrier": "By Löwdin's projections at x = 0.5 and one k-point, which can make like atoms differ, it has 23% on Ge2 (mostly p), 19% on Ge1 (mostly p), 9% on O4 (mostly p), 9% on O5 (mostly p), 9% on O1 (mostly p) and 8% on O3 (mostly p), and 1% on the half of the atoms that is furthest from the defect.", "bonds_and_near_distances_that_change_most_Å_from_+1_to_0": ["Ge1–Ge2 3.092 → 2.510", "O2–Ge1 1.720 → 1.765", "O4–Ge2 1.717 → 1.760", "Ge1–O5 1.713 → 1.755", "O3–Ge4 1.769 → 1.729", "O1–Ge1 1.705 → 1.745"], "shortest_distances_between_a_vacancy's_neighbours_Å": ["Ge–Ge 3.09 → 2.51 (3.16 in the perfect crystal)"], "columns": "atom | place at x = 0, in Å from the defect's middle | move to x = 1, in Å | moments at x = 0 and 1, in μB | Bader charges likewise", "nearest_atoms": ["Ge1 | -0.95 -0.30 -1.40 | 0.19 0.14 0.22 | 0.24 0.00 | 2.18 1.97", "Ge2 | 0.60 1.61 0.47 | -0.11 -0.22 -0.13 | 0.29 0.00 | 2.14 1.95", "O1 | -1.89 -1.51 -0.65 | 0.11 0.03 -0.01 | 0.07 0.00 | -1.26 -1.30", "O2 | 0.15 -0.77 -2.64 | 0.04 0.05 0.08 | 0.05 0.00 | -1.25 -1.29", "O3 | 0.46 2.63 -0.92 | 0.01 0.01 0.02 | 0.07 0.00 | -1.26 -1.30", "O4 | -0.29 2.11 1.86 | 0.03 -0.05 -0.07 | 0.08 0.00 | -1.25 -1.29", "O5 | -1.97 0.98 -1.90 | 0.03 -0.05 0.02 | 0.07 0.00 | -1.25 -1.29", "Ge3 | 3.07 1.91 2.38 | -0.10 -0.04 -0.09 | 0.01 0.00 | 2.59 2.59"]}, "curves_in_HSE06": {"columns": "x | Q in u½Å | the cell's energy in eV above its own minimum, of v_O(+1) | of v_O(0). Brackets mark a point that the curve leaves out, as one charge's electrons are changing their state there or before it, and a dash one that wasn't obtained.", "points": ["-1.99 | -8.72 | 2.500 | (6.700)", "-1.41 | -6.18 | 1.375 | (5.466)", "-0.89 | -3.91 | 0.581 | 4.072", "-0.41 | -1.81 | 0.130 | 2.674", "0.00 | 0.00 | 0.000 | 1.548", "0.25 | 1.10 | 0.051 | 0.952", "0.50 | 2.20 | 0.209 | 0.465", "0.75 | 3.30 | 0.478 | 0.128", "1.00 | 4.39 | 0.864 | 0.000", "1.27 | 5.57 | (1.422) | 0.185", "1.47 | 6.47 | (1.984) | 0.636", "1.68 | 7.37 | – | 1.442", "1.87 | 8.21 | – | 2.652"]}, "host_crystal": {"primitive_cell_Å": ["4.9873 0.0000 0.0000", "-2.4936 4.3191 0.0000", "0.0000 0.0000 5.6746"], "supercell_matrix": [[0, 1, -2], [2, -1, 0], [-3, -2, 0]], "nearest_image_Å": 12.4, "means_over_directions_in_r²SCAN": {"optical_permittivity": 2.95, "static_permittivity": 5.92, "mean_longitudinal_optical_phonon_meV": 88}, "masses_of_one_band_and_valley_in_HSE06": {"electron": {"density_of_states": 0.41, "harmonic_mean": 0.41}, "hole": {"density_of_states": 10.0, "harmonic_mean": 4.3}}}, "notes_on_the_results": {"notes_with_values_in_HSE06_unless_they_name_another_method": ["This v_O(+1) lies 0.62 eV above the lowest that was found at that charge, and so is metastable. The level between the two charges' lowest states is at 1.83 eV from the valence band's edge.", "v_O(+1) is never the lowest charge (a negative U), by at least 0.70 eV: +2 and 0 are equal at 2.52 eV from the valence band's edge."]}, "run_times": ["HSE06 relaxation and search for lower electronic states in our DFT code, 4 runs (125 atoms): 16 to 31 s each on one H100.", "HSE06 in our DFT code: both charges' relaxations, the points of both curves, and the searches for lower electronic states (125 atoms): 122 s on one H100.", "HSE06 relaxation of the perfect supercell, and band edges in the primitive cell, in our DFT code (126 atoms): 12 s on one H100.", "HSE06 electron–phonon couplings with the band edges in our DFT code (125 atoms): 104 s on one H100.", "DD-r²SCAN in our DFT code: both charges' relaxations, the points of both curves, and the searches for lower electronic states (125 atoms): 195 s on one H100.", "DD-r²SCAN relaxation of the perfect supercell, and band edges in the primitive cell, in our DFT code (126 atoms): 15 s on one H100.", "HISS in our DFT code: both charges' relaxations, the points of both curves, and the searches for lower electronic states (125 atoms): 156 s on one H100.", "HISS relaxation of the perfect supercell, and band edges in the primitive cell, in our DFT code (126 atoms): 29 s on one H100.", "r²SCAN in our DFT code: both charges' relaxations, the points of both curves, and the searches for lower electronic states (125 atoms): 694 s on 32 vCPUs (AMD EPYC 9755).", "r²SCAN relaxation of the perfect supercell, and band edges in the primitive cell, in our DFT code (126 atoms): 13 s on 32 vCPUs (AMD EPYC)."]}